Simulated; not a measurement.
{"formula": "Ca2CrF8", "space_group": "P-1", "property": "Bader charges", "method": {"name": "r²SCAN+U (U = 1 eV on Cr), with Bader's analysis of the density", "program": "our DFT code", "known_error": "In our tests on over 100 crystals, our DFT code's and VASP's mean charges of an element differed by 0.01 e in the median, and by about 0.3 e at most, in perchlorates, where our DFT code's match a calculation with all the electrons."}, "notes": ["Sites are numbered by element in the order of the structure's list, and are given only where an element's atoms differ by 0.05 e or more.", "A Bader charge is not an oxidation state: in a salt it's usually smaller, and in an alloy it also counts how the atoms share the space.", "Our own script averages the atoms' charges, and gives any maximum of the density on a bond between two like atoms of a non-metal or metalloid to those atoms.", "The remaining notes are on the crystal's structure and ground state.", "The crystal's structure is within 0.1 Å of space group C2/m.", "In our tests on five chlorides and bromides, the gap in r²SCAN with a U was up to 1.5 eV too narrow. We have tested no fluoride, whose gap may be several eV too narrow.", "r²SCAN+U can choose the wrong magnetic order, or give one to a crystal that really has none.", "With a U, an order of the d orbitals can distort a crystal far more than it really does."], "caution": "The crystal's structure or ground state is in some doubt; see the notes after the results.", "values": {"mean_charges_e": {"Ca": 1.71, "Cr": 2.35, "F": -0.72}, "charges_of_unlike_sites_e": {"F1": -0.83, "F2": -0.63, "F3": -0.69, "F4": -0.73}, "mean_basin_volumes_Å3": {"Ca": 11.4, "Cr": 6.3, "F": 14.2}}, "structure": {"cell": {"a": 4.484, "b": 5.907, "c": 5.937, "alpha": 74.55, "beta": 74.68, "gamma": 73.93}, "sites": [["Ca", "2i", 0.3591, 0.336, 0.3458], ["Cr", "1a", 0, 0, 0], ["F", "2i", 0.1909, 0.5879, 0.5977], ["F", "2i", 0.2347, 0.1214, 0.1144], ["F", "2i", 0.257, 0.6982, 0.0554], ["F", "2i", 0.2585, 0.0472, 0.6924]], "relaxed_in": "r²SCAN+U (U = 1 eV on Cr)", "starting_structure": "a guess, made by putting other elements into another crystal's structure, and relaxing or resizing it with learned potentials"}, "ground_state": {"method": "r²SCAN+U", "program": "our DFT code", "energy_above_hull_meV_per_atom": 0, "magnetic_order": "ferromagnetic", "kind_of_order_is_decided_in_this_method": false}, "notes_on_the_results": {"notes": ["The remaining notes are on the crystal's structure and ground state.", "The crystal's relaxation began in space group C2/m with 11 atoms in the primitive cell, and didn't keep that symmetry.", "The magnetic order is undecided, since the lowest states are too close to rank with confidence."]}, "run_times": {"this_property": ["Our DFT code, r²SCAN+U single point with Bader charges (11 atoms, 280 k-points, spin-polarised): 40 s on 16 vCPUs (AMD EPYC)."]}}